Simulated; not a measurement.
{"material": "amorphous Si₀.₈Hf₀.₂O₁.₇₁N₀.₁₉ on 4H-SiC", "family": "amorphous insulators on GaN and silicon carbide", "design": {"channel": "4H-SiC", "host": "Si", "guest": "Hf", "share": 0.2, "nitrogen": 0.1}, "what": "one cell of amorphous Si₀.₈Hf₀.₂O₁.₇₁N₀.₁₉", "formula": "Hf8N8O68Si32", "method": "Quenched from the melt with the learned potential PET-MAD, which also gave the vibrations, and relaxed with its cell in r²SCAN (our DFT code). The gap with vibrations is from one snapshot, so its difference from the gap at rest is noisy. A gap is at Γ. It passes over one filled level for every 20 anions, and up to as many empty ones that are spread over fewer than ten atoms. The optical permittivity is from r²SCAN in VASP.", "check_against_measurements": {"summary": "Barriers for holes were compared with 18 photoemission values from three groups, mostly of simple oxides on GaN. A change of insulator within one group's values was 0.63 eV off, against 1.03 eV for predicting no change, but among the metal oxides alone it was hardly better than predicting no change. Barriers for electrons failed the same check (1.6 eV off, no better than no change), and oxynitrides, the interface's own dipole and the other properties are unchecked.", "properties": {"barrier for holes": {"bar": "missed, with an error in a change of 0.63 eV, where 0.5 was allowed and predicting no change gives 1.03", "least_change_taken_as_resolved": "0.65 eV"}}, "failed": {"barrier for electrons": "an error in a change of 1.63 eV, against a bar of 0.50 and 1.60 for predicting no change"}}, "known_limit": "Against 12 measured cases on GaN and SiC, ten of this method's conduction edges were within about 0.8 eV, as often high as low. MgO's was about 3 eV too low, and that of an oxide of Al and Ti 1.5 eV too high. So a change in the barrier for electrons between insulators was no better than predicting none.", "caveats": ["By our own rule, a cell is partly crystallised if its cations' strongest Bragg peak is over half a perfect crystal's. Glassy ones have 0.15 to 0.4 of it, and some lie between.", "The hybrid's gaps of these glasses can miss those of real films by about 2 eV either way. Silica's is 9.9 eV against a measured 8.9 (Afanas'ev and Stesmans, 2000), and MgO's barriers on GaN are 2.3 eV for holes and 0.1 for electrons, against a measured 1.2 and 2.8 (Supardan and colleagues, 2019)."], "quench_ps": 13.8, "partly_crystallised": false, "density_g_cm3": 3.505, "optical_permittivity_zz": 2.566, "gap_ev": {"r2scan": 4.58, "hse06": 5.554, "dielectric_dependent_pbe0": 7.574, "dielectric_dependent_pbe0_with_vibrations": 7.338}, "cations": {"Hf": {"anions_around": 5.5, "median_bond_angstrom": 2.021}, "Si": {"anions_around": 4.0, "median_bond_angstrom": 1.628}}, "largest_force_left_ev_angstrom": 0.06, "structure_from_learned_potential": {"lattice_angstrom": [[11.838, 0.0, 0.0], [0.0, 11.838, 0.0], [0.0, 0.0, 11.838]], "sites_fractional": [["Hf", 0.8242, 0.6746, 0.4769], ["O", 0.2868, 0.1512, 0.0579], ["O", 0.8211, 0.5143, 0.9546], ["O", 0.4236, 0.5777, 0.6316], ["O", 0.3898, 0.4573, 0.4547], ["O", 0.2047, 0.8968, 0.9495], ["Si", 0.0113, 0.7152, 0.1267], ["Hf", 0.5746, 0.4718, 0.1428], ["O", 0.828, 0.3417, 0.4747], ["Si", 0.7133, 0.8568, 0.3634], ["O", 0.5082, 0.6404, 0.8216], ["O", 0.0027, 0.3727, 0.603], ["Si", 0.3252, 0.2591, 0.9863], ["Si", 0.4387, 0.7606, 0.0759], ["O", 0.3669, 0.1956, 0.4692], ["O", 0.7901, 0.3544, 0.6908], ["O", 0.8863, 0.6957, 0.0468], ["Si", 0.1373, 0.0171, 0.3142], ["O", 0.775, 0.131, 0.7178], ["O", 0.4123, 0.9393, 0.5399], ["Si", 0.7497, 0.9773, 0.124], ["Hf", 0.9803, 0.5975, 0.9006], ["O", 0.8671, 0.5815, 0.3514], ["O", 0.007, 0.7322, 0.4598], ["Hf", 0.8366, 0.341, 0.0296], ["Si", 0.193, 0.5315, 0.7521], ["O", 0.1764, 0.3227, 0.463], ["N", 0.8391, 0.8569, 0.4266], ["O", 0.9487, 0.7162, 0.7852], ["O", 0.479, 0.3796, 0.2507], ["O", 0.6731, 0.3204, 0.1266], ["O", 0.9208, 0.2091, 0.0869], ["O", 0.5794, 0.4725, 0.9721], ["O", 0.1095, 0.3702, 0.1965], ["Si", 0.1369, 0.3497, 0.5917], ["Si", 0.3621, 0.4657, 0.5889], ["O", 0.4835, 0.5798, 0.2836], ["O", 0.8887, 0.4223, 0.2016], ["O", 0.3864, 0.7805, 0.6881], ["Si", 0.0175, 0.4593, 0.1511], ["Si", 0.2446, 0.3635, 0.1984], ["O", 0.4152, 0.3574, 0.6492], ["Si", 0.2468, 0.2189, 0.4086], ["O", 0.1806, 0.2401, 0.6663], ["N", 0.6714, 0.7195, 0.3962], ["O", 0.4783, 0.8048, 0.1982], ["Si", 0.5012, 0.1633, 0.8334], ["Hf", 0.3775, 0.0867, 0.1795], ["O", 0.1926, 0.0701, 0.811], ["O", 0.0656, 0.0699, 0.9965], ["Hf", 0.6896, 0.9886, 0.7326], ["Si", 0.96, 0.8287, 0.3552], ["Si", 0.8686, 0.4066, 0.5899], ["Si", 0.5508, 0.9534, 0.9767], ["O", 0.8443, 0.5412, 0.5827], ["Si", 0.7733, 0.6183, 0.0337], ["N", 0.5625, 0.0346, 0.8562], ["O", 0.2841, 0.4757, 0.2649], ["Si", 0.5489, 0.9529, 0.5376], ["Si", 0.9491, 0.8487, 0.7525], ["Si", 0.1826, 0.7862, 0.0284], ["O", 0.1088, 0.8197, 0.1415], ["Si", 0.3962, 0.6545, 0.7434], ["O", 0.0511, 0.07, 0.22], ["O", 0.1628, 0.1133, 0.4105], ["O", 0.8196, 0.8929, 0.7551], ["O", 0.0721, 0.5001, 0.7985], ["O", 0.592, 0.2417, 0.7572], ["O", 0.3925, 0.74, 0.4604], ["N", 0.0714, 0.9136, 0.3912], ["N", 0.219, 0.4656, 0.6275], ["O", 0.6814, 0.9283, 0.0158], ["O", 0.4551, 0.2348, 0.942], ["O", 0.4738, 0.0105, 0.0724], ["O", 0.7105, 0.2207, 0.3246], ["O", 0.2626, 0.9945, 0.2604], ["Si", 0.7964, 0.5094, 0.2634], ["O", 0.0086, 0.8708, 0.6287], ["O", 0.6776, 0.6773, 0.9559], ["Si", 0.4081, 0.4707, 0.3222], ["Si", 0.9809, 0.086, 0.1024], ["O", 0.7737, 0.2741, 0.8935], ["O", 0.7195, 0.9005, 0.233], ["O", 0.6204, 0.8777, 0.6253], ["O", 0.5945, 0.9256, 0.4085], ["O", 0.4885, 0.6308, 0.0569], ["O", 0.5785, 0.0784, 0.5869], ["O", 0.2769, 0.2487, 0.2731], ["O", 0.0377, 0.5882, 0.1857], ["O", 0.2121, 0.8255, 0.5559], ["O", 0.0191, 0.9282, 0.8374], ["O", 0.6965, 0.4394, 0.3293], ["O", 0.5148, 0.1692, 0.2292], ["O", 0.2516, 0.2775, 0.8723], ["Si", 0.2506, 0.1855, 0.7696], ["Si", 0.1206, 0.9921, 0.8992], ["O", 0.996, 0.4323, 0.0189], ["N", 0.7207, 0.5683, 0.1574], ["O", 0.4904, 0.8292, 0.968], ["N", 0.0897, 0.6843, 0.9917], ["Si", 0.6435, 0.2042, 0.2054], ["O", 0.8838, 0.9871, 0.1008], ["Si", 0.3484, 0.8188, 0.5628], ["Si", 0.0826, 0.8399, 0.5188], ["Si", 0.7089, 0.3264, 0.4104], ["Hf", 0.5087, 0.7325, 0.3451], ["N", 0.2806, 0.6152, 0.8118], ["O", 0.3889, 0.1569, 0.7431], ["O", 0.6047, 0.3145, 0.4959], ["O", 0.9376, 0.7727, 0.2357], ["Hf", 0.4896, 0.229, 0.5765], ["O", 0.3069, 0.3635, 0.0745], ["O", 0.3059, 0.7459, 0.0684], ["Si", 0.5619, 0.6044, 0.9387], ["Si", 0.7371, 0.2525, 0.7644], ["O", 0.7058, 0.1052, 0.1383]]}, "structure_after_r2scan": {"lattice_angstrom": [[11.712, 0.008, 0.075], [0.008, 12.064, 0.328], [0.075, 0.328, 11.835]], "sites_fractional": [["Hf", 0.8204, 0.6716, 0.4724], ["O", 0.2863, 0.1496, 0.0656], ["O", 0.8261, 0.5194, 0.9557], ["O", 0.4267, 0.5733, 0.626], ["O", 0.3875, 0.4567, 0.4524], ["O", 0.2063, 0.8957, 0.9448], ["Si", 0.0132, 0.7117, 0.1268], ["Hf", 0.5774, 0.4705, 0.1437], ["O", 0.826, 0.3456, 0.4729], ["Si", 0.7086, 0.8614, 0.3684], ["O", 0.5055, 0.6373, 0.8183], ["O", 0.0009, 0.3737, 0.6], ["Si", 0.3211, 0.2574, 0.9883], ["Si", 0.4445, 0.7572, 0.0733], ["O", 0.3613, 0.194, 0.4773], ["O", 0.7871, 0.3524, 0.6886], ["O", 0.8887, 0.6966, 0.046], ["Si", 0.1387, 0.0208, 0.3174], ["O", 0.7748, 0.1331, 0.7292], ["O", 0.4126, 0.94, 0.5366], ["Si", 0.7512, 0.983, 0.1285], ["Hf", 0.9871, 0.6003, 0.9018], ["O", 0.8585, 0.5787, 0.3504], ["O", 0.008, 0.7316, 0.463], ["Hf", 0.8397, 0.3426, 0.0284], ["Si", 0.1872, 0.5292, 0.7411], ["O", 0.173, 0.3204, 0.4605], ["N", 0.8391, 0.85, 0.4213], ["O", 0.9496, 0.7221, 0.7887], ["O", 0.4782, 0.3756, 0.2513], ["O", 0.6786, 0.3213, 0.1268], ["O", 0.9276, 0.2111, 0.0818], ["O", 0.5831, 0.4739, 0.9733], ["O", 0.1077, 0.3677, 0.2011], ["Si", 0.1357, 0.3511, 0.5877], ["Si", 0.3629, 0.4649, 0.5868], ["O", 0.4855, 0.5721, 0.2813], ["O", 0.8875, 0.4218, 0.2024], ["O", 0.3879, 0.773, 0.6793], ["Si", 0.0181, 0.4587, 0.1525], ["Si", 0.2443, 0.3606, 0.1982], ["O", 0.4144, 0.356, 0.6488], ["Si", 0.2424, 0.2163, 0.4121], ["O", 0.1791, 0.2446, 0.6682], ["N", 0.6629, 0.7258, 0.4026], ["O", 0.4833, 0.7951, 0.1953], ["Si", 0.4998, 0.1664, 0.8381], ["Hf", 0.383, 0.0868, 0.1854], ["O", 0.1911, 0.0712, 0.8085], ["O", 0.0654, 0.0647, 0.9928], ["Hf", 0.6859, 0.9933, 0.7369], ["Si", 0.9621, 0.826, 0.3515], ["Si", 0.8657, 0.4064, 0.5865], ["Si", 0.5533, 0.9573, 0.9836], ["O", 0.8414, 0.5385, 0.5802], ["Si", 0.776, 0.6209, 0.0296], ["N", 0.5603, 0.0398, 0.8617], ["O", 0.2841, 0.471, 0.2585], ["Si", 0.5502, 0.9571, 0.5433], ["Si", 0.947, 0.853, 0.7523], ["Si", 0.1859, 0.7835, 0.0252], ["O", 0.1116, 0.8133, 0.1378], ["Si", 0.3959, 0.6474, 0.7352], ["O", 0.0596, 0.0756, 0.2165], ["O", 0.1577, 0.1121, 0.4136], ["O", 0.8171, 0.8976, 0.7581], ["O", 0.0633, 0.5049, 0.7896], ["O", 0.5914, 0.2447, 0.7601], ["O", 0.3862, 0.7471, 0.4534], ["N", 0.0699, 0.9126, 0.387], ["N", 0.2166, 0.465, 0.6202], ["O", 0.6871, 0.9381, 0.0193], ["O", 0.4528, 0.2355, 0.9438], ["O", 0.4765, 0.007, 0.082], ["O", 0.7153, 0.2211, 0.3271], ["O", 0.2683, 0.9968, 0.2725], ["Si", 0.7956, 0.5087, 0.2609], ["O", 0.0038, 0.8737, 0.6253], ["O", 0.6805, 0.6771, 0.9466], ["Si", 0.4069, 0.4645, 0.3192], ["Si", 0.9856, 0.0882, 0.1012], ["O", 0.7745, 0.2789, 0.8961], ["O", 0.7131, 0.903, 0.2353], ["O", 0.6171, 0.8818, 0.6366], ["O", 0.607, 0.943, 0.4182], ["O", 0.4925, 0.6301, 0.0533], ["O", 0.5752, 0.0792, 0.5948], ["O", 0.2777, 0.2472, 0.2764], ["O", 0.0363, 0.5836, 0.1873], ["O", 0.209, 0.8275, 0.5566], ["O", 0.0185, 0.9293, 0.8337], ["O", 0.6917, 0.4356, 0.3228], ["O", 0.5185, 0.1705, 0.2312], ["O", 0.2454, 0.2732, 0.8749], ["Si", 0.2481, 0.1881, 0.7726], ["Si", 0.1187, 0.9899, 0.8966], ["O", 0.002, 0.4364, 0.0203], ["N", 0.7203, 0.5702, 0.1544], ["O", 0.4983, 0.8345, 0.9694], ["N", 0.0944, 0.6828, 0.9932], ["Si", 0.6494, 0.205, 0.2084], ["O", 0.8877, 0.9914, 0.1105], ["Si", 0.347, 0.821, 0.5568], ["Si", 0.0787, 0.8397, 0.5177], ["Si", 0.7083, 0.3239, 0.4087], ["Hf", 0.5043, 0.7188, 0.343], ["N", 0.276, 0.6066, 0.8004], ["O", 0.388, 0.1611, 0.748], ["O", 0.6013, 0.3097, 0.4933], ["O", 0.9408, 0.7665, 0.2369], ["Hf", 0.4848, 0.2277, 0.5808], ["O", 0.3035, 0.3593, 0.072], ["O", 0.3107, 0.7434, 0.0648], ["Si", 0.5646, 0.6037, 0.9344], ["Si", 0.7366, 0.2526, 0.7695], ["O", 0.7104, 0.1094, 0.1417]]}, "run_times": ["r²SCAN and HSE06 on the channel's crystal in our DFT code (8 atoms): 8 s on 16 vCPUs (Intel Xeon).", "melt, quench and vibrations of the glass with PET-MAD, 6 runs (116 atoms): 3,209 to 3,481 s each on 4 vCPUs (AMD EPYC).", "r²SCAN relaxation of the glass in our DFT code, 6 runs (116 atoms): 228 to 942 s each on 16 vCPUs (AMD EPYC, Intel Xeon).", "levels of the glass in our DFT code, once with HSE06 and twice with dielectric-dependent PBE0, 6 runs (116 atoms): 462 to 1,252 s each on 16 vCPUs (AMD EPYC, Intel Xeon).", "melt and quench of the insulator on the channel with PET-MAD, 10 runs (281 atoms): 629 to 1,725 s each on 16 vCPUs (AMD EPYC, Intel Xeon).", "r²SCAN relaxation of the stack in our DFT code, 10 runs (377 atoms): 152 to 531 s each on 16 vCPUs (AMD EPYC, Intel Xeon)."]}